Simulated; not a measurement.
{"formula": "La2FeAgN", "space_group": "P4/mmm", "property": "electric field gradients and quadrupole couplings", "method": {"name": "r²SCAN", "program": "dft", "known_error": "In our tests on 74 crystals, none a known magnet or with a U, 83 quadrupole couplings lay typically 10% from the measured ones, but small ones can be far off, and in four salts with nearly degenerate d orbitals Fe's Mössbauer splittings were mostly 1.6 to 3 times too large."}, "notes": ["The gradients are for atoms at rest. Vzz is the tensor's principal value of largest size. A coupling is the size of eQVzz/h, for the isotope's tabulated quadrupole moment Q (Stone, IAEA, INDC(NDS)-0833, 2021).", "The gradients are those of the magnetic state, whose order, uneven filling of the orbitals or slight distortion can give a site a gradient or an asymmetry that the structure's symmetry forbids. Where it makes a site's atoms differ, the largest is given. An NQR line leaves out the hyperfine field of that order, which would split it.", "The remaining notes are on the crystal's structure and ground state.", "r²SCAN can give a metal moments that are too large, or that the real one lacks, and can choose the wrong order.", "r²SCAN puts the magnetic metals Cr, Fe and Co too low in energy beside many of their compounds, so this crystal's energy above the hull may be too high."], "caution": "Some of these results are doubtful; see the notes after them.", "values": {"sites": {"La": {"Vzz_1e21_V_per_m2": -21.5, "asymmetry": 0.2, "isotope": "139La", "quadrupole_coupling_size_MHz": 107, "highest_NQR_line_MHz": 22.8}, "Fe": {"Vzz_1e21_V_per_m2": -6.94, "asymmetry": 0.0}, "Ag": {"Vzz_1e21_V_per_m2": 0.43, "asymmetry": 0.0}, "N": {"Vzz_1e21_V_per_m2": -0.68, "asymmetry": 0.0, "Vzz_axis": "along c (towards a neighbouring Fe)", "isotope": "14N", "quadrupole_coupling_size_MHz": 0.338, "highest_NQR_line_MHz": 0.254}}}, "structure": {"cell": {"a": 5.343, "c": 3.691}, "sites": [["La", "2e", 0, 0.5, 0.5], ["Fe", "1a", 0, 0, 0], ["Ag", "1c", 0.5, 0.5, 0], ["N", "1b", 0, 0, 0.5]], "relaxed_in": "r²SCAN", "starting_structure": "a calculated one from the Alexandria database"}, "ground_state": {"method": "r²SCAN", "program": "dft", "energy_above_hull_meV_per_atom": 71, "magnetic_order": "antiferromagnetic"}, "notes_on_the_results": {"notes": ["By Löwdin's projections, N's p orbital along the axis of Vzz holds 1.43 electrons, and the two across it 1.42 each on average. These counts move charge from anions to cations, so they compare only between sites with like neighbours, and to about 0.03 electron. In our tests an imbalance of under 0.2 electron followed the gradient poorly.", "At La, Fe and Ag, a coarser mesh of k-points may change the gradient by up to a quarter, or by 0.04 × 10²¹ V/m² where it is small."]}, "run_times": {"this_property": ["r²SCAN single point with electric field gradients, 2 runs (10 atoms, spin-polarised): 27 s (864 k-points) and 43 s (1,936 k-points) on 16 vCPUs (AMD EPYC).", "r²SCAN single point (10 atoms, 567 k-points, spin-polarised): 21 s on 16 vCPUs (Intel Xeon).", "Together these used 24 vCPU-minutes."]}}